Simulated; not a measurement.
{"series": "XPS shifts: oxygen vacancies in amorphous In–Ga–Zn oxide (In:Ga:Zn = 4:1:1)", "what_changes": "the site", "about": "These values are gathered from the members' own records, and the series may have further members that aren't given here. A pair of members is compared in the methods that have both. The methods disagree on it if two put it in opposite orders, each by more than any stated margin, and it's otherwise too close to tell if one is within that margin. Signs are counted likewise. A percentage is null where the mean size is within the margin. Agreement between methods doesn't show that they're right.", "quantities": [{"quantity": "the change from the perfect film in the mean initial-state shift of the O within 4 Å of the defect at charge 0, in eV", "methods_and_checks": ["Plane-wave PAW DFT in VASP 6.6.1, with the potentials In_d, Ga_d_GW, Zn, O and H, at 450 eV, in a periodic amorphous cell of about 72 metal atoms, made self-consistent at the one k-point (¼, ¼, ¼). Each run begins with a rough one in PBEsol, which in a charged cell gives a BRMIX warning, as it starts from neutral atoms. Every run is a single point at a structure that r²SCAN relaxed in our DFT code, in a cell that a learned potential had quenched. A defect's structure is a minimum from a search about one site. It needn't be the lowest there, nor its charge the stable one. The cell has one defect for about 100 O, and a uniform background cancels any charge. Its O are matched to the perfect film's by the least movement, which also names any vacant site, and a distance from the defect is from the nearest of that site and its H. r²SCAN and LAK are meta-GGAs, and HSE06 is a screened hybrid. A shift is a core electron's binding energy, as XPS sees it, less its element's mean in the perfect cell. An initial-state shift has no hole, and is that of the depth of r²SCAN's 1s level, for the metals too. A shift with the hole comes from the cost in total energy of taking an electron from one atom's O 1s, In 3d, Ga 2p or Zn 2p shell and out of the cell, while the valence electrons relax, without spin, and the atoms and the other core electrons are held. That cost less the 1s level's depth is set against its mean over eight O, or two atoms of that metal, drawn at random from the perfect cell, and the difference is added to the initial-state shift. A defect's cell is aligned with the perfect one on the levels of the half of the atoms that lie furthest from the defect. The atoms described are any hydroxyl's O, the nearest metal to any H on metal and, where electrons are trapped, the nearby metal or pair of metals whose spheres gain most s electrons in r²SCAN. Beside an H, those must also match the metals that hold the electrons in our DFT code. If that leaves no O or no metal, the most changed one is added, which is that within 4 Å whose 1s level the defect moves most, up or down. In, Ga and Zn count as bonded to O within 2.65, 2.35 and 2.5 Å, and to H within 2.45, 2.2 and 2.25, and H to O within 1.3. An initial-state shift can have the wrong sign beside a defect: in our first 450 or so defects, r²SCAN's hole added 0.4 to 1.0 eV at a hydroxyl, and took 0.3 to 1.0 eV from a metal with trapped electrons, 0.2 ± 0.1 from a hydride's metal and 0.1 ± 0.2 from an O beside a vacancy. Beside a charged defect that was alone, with no free carriers, the shifts would be roughly 0.2 eV higher for each positive charge and lower for each negative one, which can be 100% of them, and that isn't added. The few drawn atoms leave the zero of the shifts with a hole unsure by about 0.04 eV, or 8% of a shift of 0.5 eV. In five defects' cells, a cutoff of 600 eV or four k-points moved r²SCAN's shifts by at most 0.01 eV, or 2% of their mean size. Between gases, such shifts were within about 5% of those of PySCF with all electrons, though each metal had only two or three gases. No larger cell was tried, and no second code has repeated a film. Against hydroxyls' measured O 1s shifts in eight crystalline hydroxides and oxyhydroxides, r²SCAN's were 14% (0.16 eV) off on average, mostly too small, which passes our bar of 25%. LAK's and HSE06's were 12% off. In amorphous InGaZnO₄, ZnGa₂O₄ and ZnAl₂O₄, seven separations of O 1s from a metal's line, less the same in that metal's own oxide, were 92% (0.23 eV) off in r²SCAN, which misses that bar, though the sources themselves scatter by 0.1 to 0.3 eV. The shifts of metal–metal bonds in GaSe and InSe had the right sign and were 33% too small, but are too few for a test. No shift at a vacancy or a hydride was checked."], "members": [{"member": "cell 1, site 126", "r²SCAN": 0.08}, {"member": "cell 1, site 134", "note": "Its form relaxes to another structure in HSE06.", "r²SCAN": 0.06}, {"member": "cell 1, site 140", "r²SCAN": 0.05}, {"member": "cell 1, site 98", "note": "Its form relaxes to another structure in HSE06.", "r²SCAN": 0.0}, {"member": "cell 1, site 98, from a later search", "note": "Its form is shallow in r²SCAN, and may ionise in a larger cell.", "r²SCAN": 0.05}, {"member": "cell 2, site 130", "note": "Its form is shallow in r²SCAN, and may ionise in a larger cell.", "r²SCAN": 0.05}, {"member": "cell 2, site 136"}, {"member": "cell 2, site 167", "note": "Its form leaves a lasting rearrangement of the film.", "r²SCAN": 0.02}, {"member": "cell 3, site 163", "note": "Its form is shallow in r²SCAN, and may ionise in a larger cell.", "r²SCAN": 0.21}, {"member": "cell 4, site 133", "note": "Its form is shallow in r²SCAN, and may ionise in a larger cell."}, {"member": "cell 4, site 160", "r²SCAN": -0.01}, {"member": "cell 4, site 168", "r²SCAN": 0.09}, {"member": "cell 4, site 98", "note": "Its form is shallow in r²SCAN, and may ionise in a larger cell.", "r²SCAN": 0.05}, {"member": "cell 5, site 103", "note": "Its form leaves a lasting rearrangement of the film.", "r²SCAN": -0.04}, {"member": "cell 5, site 151", "r²SCAN": 0.04}, {"member": "cell 5, site 165", "r²SCAN": 0.01}, {"member": "cell 6, site 143"}, {"member": "cell 6, site 170", "note": "Its form is shallow in r²SCAN, and may ionise in a larger cell.", "r²SCAN": 0.12}, {"member": "cell 6, site 173", "r²SCAN": 0.04}, {"member": "cell 6, site 86", "r²SCAN": 0.04}, {"member": "cell 7, site 106", "note": "Its form leaves a lasting rearrangement of the film.", "r²SCAN": 0.11}, {"member": "cell 7, site 130", "r²SCAN": 0.09}, {"member": "cell 7, site 164", "note": "Its form lies over another that a wider search found at its site.", "r²SCAN": 0.06}, {"member": "cell 7, site 164, from a later search", "r²SCAN": 0.01}, {"member": "cell 7, site 169", "r²SCAN": 0.1}]}, {"quantity": "the change from the perfect film in the number of the cell's O with an initial-state shift of over +0.8 eV at charge 0", "methods_and_checks": ["Plane-wave PAW DFT in VASP 6.6.1, with the potentials In_d, Ga_d_GW, Zn, O and H, at 450 eV, in a periodic amorphous cell of about 72 metal atoms, made self-consistent at the one k-point (¼, ¼, ¼). Each run begins with a rough one in PBEsol, which in a charged cell gives a BRMIX warning, as it starts from neutral atoms. Every run is a single point at a structure that r²SCAN relaxed in our DFT code, in a cell that a learned potential had quenched. A defect's structure is a minimum from a search about one site. It needn't be the lowest there, nor its charge the stable one. The cell has one defect for about 100 O, and a uniform background cancels any charge. Its O are matched to the perfect film's by the least movement, which also names any vacant site, and a distance from the defect is from the nearest of that site and its H. r²SCAN and LAK are meta-GGAs, and HSE06 is a screened hybrid. A shift is a core electron's binding energy, as XPS sees it, less its element's mean in the perfect cell. An initial-state shift has no hole, and is that of the depth of r²SCAN's 1s level, for the metals too. A shift with the hole comes from the cost in total energy of taking an electron from one atom's O 1s, In 3d, Ga 2p or Zn 2p shell and out of the cell, while the valence electrons relax, without spin, and the atoms and the other core electrons are held. That cost less the 1s level's depth is set against its mean over eight O, or two atoms of that metal, drawn at random from the perfect cell, and the difference is added to the initial-state shift. A defect's cell is aligned with the perfect one on the levels of the half of the atoms that lie furthest from the defect. The atoms described are any hydroxyl's O, the nearest metal to any H on metal and, where electrons are trapped, the nearby metal or pair of metals whose spheres gain most s electrons in r²SCAN. Beside an H, those must also match the metals that hold the electrons in our DFT code. If that leaves no O or no metal, the most changed one is added, which is that within 4 Å whose 1s level the defect moves most, up or down. In, Ga and Zn count as bonded to O within 2.65, 2.35 and 2.5 Å, and to H within 2.45, 2.2 and 2.25, and H to O within 1.3. An initial-state shift can have the wrong sign beside a defect: in our first 450 or so defects, r²SCAN's hole added 0.4 to 1.0 eV at a hydroxyl, and took 0.3 to 1.0 eV from a metal with trapped electrons, 0.2 ± 0.1 from a hydride's metal and 0.1 ± 0.2 from an O beside a vacancy. Beside a charged defect that was alone, with no free carriers, the shifts would be roughly 0.2 eV higher for each positive charge and lower for each negative one, which can be 100% of them, and that isn't added. The few drawn atoms leave the zero of the shifts with a hole unsure by about 0.04 eV, or 8% of a shift of 0.5 eV. In five defects' cells, a cutoff of 600 eV or four k-points moved r²SCAN's shifts by at most 0.01 eV, or 2% of their mean size. Between gases, such shifts were within about 5% of those of PySCF with all electrons, though each metal had only two or three gases. No larger cell was tried, and no second code has repeated a film. Against hydroxyls' measured O 1s shifts in eight crystalline hydroxides and oxyhydroxides, r²SCAN's were 14% (0.16 eV) off on average, mostly too small, which passes our bar of 25%. LAK's and HSE06's were 12% off. In amorphous InGaZnO₄, ZnGa₂O₄ and ZnAl₂O₄, seven separations of O 1s from a metal's line, less the same in that metal's own oxide, were 92% (0.23 eV) off in r²SCAN, which misses that bar, though the sources themselves scatter by 0.1 to 0.3 eV. The shifts of metal–metal bonds in GaSe and InSe had the right sign and were 33% too small, but are too few for a test. No shift at a vacancy or a hydride was checked."], "members": [{"member": "cell 1, site 126", "r²SCAN": 0.0}, {"member": "cell 1, site 134", "note": "Its form relaxes to another structure in HSE06.", "r²SCAN": 0.0}, {"member": "cell 1, site 140", "r²SCAN": 1.0}, {"member": "cell 1, site 98", "note": "Its form relaxes to another structure in HSE06.", "r²SCAN": 0.0}, {"member": "cell 1, site 98, from a later search", "note": "Its form is shallow in r²SCAN, and may ionise in a larger cell.", "r²SCAN": 0.0}, {"member": "cell 2, site 130", "note": "Its form is shallow in r²SCAN, and may ionise in a larger cell.", "r²SCAN": 0.0}, {"member": "cell 2, site 136", "r²SCAN": 0.0}, {"member": "cell 2, site 167", "note": "Its form leaves a lasting rearrangement of the film.", "r²SCAN": 1.0}, {"member": "cell 3, site 163", "note": "Its form is shallow in r²SCAN, and may ionise in a larger cell.", "r²SCAN": -1.0}, {"member": "cell 4, site 133", "note": "Its form is shallow in r²SCAN, and may ionise in a larger cell.", "r²SCAN": 0.0}, {"member": "cell 4, site 160", "r²SCAN": 0.0}, {"member": "cell 4, site 168", "r²SCAN": 0.0}, {"member": "cell 4, site 98", "note": "Its form is shallow in r²SCAN, and may ionise in a larger cell.", "r²SCAN": 0.0}, {"member": "cell 5, site 103", "note": "Its form leaves a lasting rearrangement of the film.", "r²SCAN": -1.0}, {"member": "cell 5, site 151", "r²SCAN": 0.0}, {"member": "cell 5, site 165", "r²SCAN": 0.0}, {"member": "cell 6, site 143", "r²SCAN": 0.0}, {"member": "cell 6, site 170", "note": "Its form is shallow in r²SCAN, and may ionise in a larger cell.", "r²SCAN": 0.0}, {"member": "cell 6, site 173", "r²SCAN": 0.0}, {"member": "cell 6, site 86", "r²SCAN": 0.0}, {"member": "cell 7, site 106", "note": "Its form leaves a lasting rearrangement of the film.", "r²SCAN": 1.0}, {"member": "cell 7, site 130", "r²SCAN": 0.0}, {"member": "cell 7, site 164", "note": "Its form lies over another that a wider search found at its site.", "r²SCAN": 1.0}, {"member": "cell 7, site 164, from a later search", "r²SCAN": 1.0}, {"member": "cell 7, site 169", "r²SCAN": 0.0}]}, {"quantity": "the change from the perfect film in the mean initial-state shift of the O within 4 Å of the defect at charge +2, in eV", "methods_and_checks": ["Plane-wave PAW DFT in VASP 6.6.1, with the potentials In_d, Ga_d_GW, Zn, O and H, at 450 eV, in a periodic amorphous cell of about 72 metal atoms, made self-consistent at the one k-point (¼, ¼, ¼). Each run begins with a rough one in PBEsol, which in a charged cell gives a BRMIX warning, as it starts from neutral atoms. Every run is a single point at a structure that r²SCAN relaxed in our DFT code, in a cell that a learned potential had quenched. A defect's structure is a minimum from a search about one site. It needn't be the lowest there, nor its charge the stable one. The cell has one defect for about 100 O, and a uniform background cancels any charge. Its O are matched to the perfect film's by the least movement, which also names any vacant site, and a distance from the defect is from the nearest of that site and its H. r²SCAN and LAK are meta-GGAs, and HSE06 is a screened hybrid. A shift is a core electron's binding energy, as XPS sees it, less its element's mean in the perfect cell. An initial-state shift has no hole, and is that of the depth of r²SCAN's 1s level, for the metals too. A shift with the hole comes from the cost in total energy of taking an electron from one atom's O 1s, In 3d, Ga 2p or Zn 2p shell and out of the cell, while the valence electrons relax, without spin, and the atoms and the other core electrons are held. That cost less the 1s level's depth is set against its mean over eight O, or two atoms of that metal, drawn at random from the perfect cell, and the difference is added to the initial-state shift. A defect's cell is aligned with the perfect one on the levels of the half of the atoms that lie furthest from the defect. The atoms described are any hydroxyl's O, the nearest metal to any H on metal and, where electrons are trapped, the nearby metal or pair of metals whose spheres gain most s electrons in r²SCAN. Beside an H, those must also match the metals that hold the electrons in our DFT code. If that leaves no O or no metal, the most changed one is added, which is that within 4 Å whose 1s level the defect moves most, up or down. In, Ga and Zn count as bonded to O within 2.65, 2.35 and 2.5 Å, and to H within 2.45, 2.2 and 2.25, and H to O within 1.3. An initial-state shift can have the wrong sign beside a defect: in our first 450 or so defects, r²SCAN's hole added 0.4 to 1.0 eV at a hydroxyl, and took 0.3 to 1.0 eV from a metal with trapped electrons, 0.2 ± 0.1 from a hydride's metal and 0.1 ± 0.2 from an O beside a vacancy. Beside a charged defect that was alone, with no free carriers, the shifts would be roughly 0.2 eV higher for each positive charge and lower for each negative one, which can be 100% of them, and that isn't added. The few drawn atoms leave the zero of the shifts with a hole unsure by about 0.04 eV, or 8% of a shift of 0.5 eV. In five defects' cells, a cutoff of 600 eV or four k-points moved r²SCAN's shifts by at most 0.01 eV, or 2% of their mean size. Between gases, such shifts were within about 5% of those of PySCF with all electrons, though each metal had only two or three gases. No larger cell was tried, and no second code has repeated a film. Against hydroxyls' measured O 1s shifts in eight crystalline hydroxides and oxyhydroxides, r²SCAN's were 14% (0.16 eV) off on average, mostly too small, which passes our bar of 25%. LAK's and HSE06's were 12% off. In amorphous InGaZnO₄, ZnGa₂O₄ and ZnAl₂O₄, seven separations of O 1s from a metal's line, less the same in that metal's own oxide, were 92% (0.23 eV) off in r²SCAN, which misses that bar, though the sources themselves scatter by 0.1 to 0.3 eV. The shifts of metal–metal bonds in GaSe and InSe had the right sign and were 33% too small, but are too few for a test. No shift at a vacancy or a hydride was checked."], "members": [{"member": "cell 1, site 126", "note": "Its form leaves a lasting rearrangement of the film.", "r²SCAN": 0.12}, {"member": "cell 1, site 134", "note": "Its form leaves a lasting rearrangement of the film. Its form lies over another that a wider search found at its site.", "r²SCAN": 0.11}, {"member": "cell 1, site 140", "r²SCAN": -0.04}, {"member": "cell 1, site 98", "note": "Its form leaves a lasting rearrangement of the film.", "r²SCAN": -0.03}, {"member": "cell 2, site 130", "note": "Its form leaves a lasting rearrangement of the film."}, {"member": "cell 2, site 136", "note": "Its form leaves a lasting rearrangement of the film. Its form lies over another that a wider search found at its site.", "r²SCAN": 0.21}, {"note": "Its form leaves a lasting rearrangement of the film.", "r²SCAN": 0.24}, {"member": "cell 2, site 167"}, {"member": "cell 2, site 171", "r²SCAN": 0.52}, {"member": "cell 3, site 163", "r²SCAN": 0.42}, {"member": "cell 3, site 165", "r²SCAN": 0.34}, {"member": "cell 3, site 166", "note": "Its form leaves a lasting rearrangement of the film.", "r²SCAN": 0.16}, {"member": "cell 3, site 84", "note": "Its form leaves a lasting rearrangement of the film."}, {"member": "cell 4, site 133"}, {"member": "cell 4, site 160", "r²SCAN": 0.21}, {"member": "cell 4, site 168", "note": "Its form leaves a lasting rearrangement of the film."}, {"member": "cell 4, site 98", "r²SCAN": 0.23}, {"member": "cell 5, site 103", "r²SCAN": 0.06}, {"member": "cell 5, site 151"}, {"member": "cell 5, site 157"}, {"member": "cell 5, site 165", "note": "Its form lies over another that a wider search found at its site.", "r²SCAN": 0.27}, {"member": "cell 6, site 143", "note": "Its form leaves a lasting rearrangement of the film."}, {"member": "cell 6, site 170", "r²SCAN": 0.3}, {"member": "cell 6, site 173", "r²SCAN": 0.24}, {"member": "cell 6, site 86", "note": "Its form leaves a lasting rearrangement of the film."}, {"member": "cell 7, site 106", "note": "Its form leaves a lasting rearrangement of the film.", "r²SCAN": 0.35}, {"member": "cell 7, site 130", "note": "Its form leaves a lasting rearrangement of the film. Its form lies over another that a wider search found at its site.", "r²SCAN": 0.03}, {"member": "cell 7, site 130, from a later search"}, {"member": "cell 7, site 164", "note": "Its form leaves a lasting rearrangement of the film. Its form lies over another that a wider search found at its site.", "r²SCAN": -0.03}, {"member": "cell 7, site 169", "r²SCAN": 0.4}]}, {"quantity": "the change from the perfect film in the number of the cell's O with an initial-state shift of over +0.8 eV at charge +2", "methods_and_checks": ["Plane-wave PAW DFT in VASP 6.6.1, with the potentials In_d, Ga_d_GW, Zn, O and H, at 450 eV, in a periodic amorphous cell of about 72 metal atoms, made self-consistent at the one k-point (¼, ¼, ¼). Each run begins with a rough one in PBEsol, which in a charged cell gives a BRMIX warning, as it starts from neutral atoms. Every run is a single point at a structure that r²SCAN relaxed in our DFT code, in a cell that a learned potential had quenched. A defect's structure is a minimum from a search about one site. It needn't be the lowest there, nor its charge the stable one. The cell has one defect for about 100 O, and a uniform background cancels any charge. Its O are matched to the perfect film's by the least movement, which also names any vacant site, and a distance from the defect is from the nearest of that site and its H. r²SCAN and LAK are meta-GGAs, and HSE06 is a screened hybrid. A shift is a core electron's binding energy, as XPS sees it, less its element's mean in the perfect cell. An initial-state shift has no hole, and is that of the depth of r²SCAN's 1s level, for the metals too. A shift with the hole comes from the cost in total energy of taking an electron from one atom's O 1s, In 3d, Ga 2p or Zn 2p shell and out of the cell, while the valence electrons relax, without spin, and the atoms and the other core electrons are held. That cost less the 1s level's depth is set against its mean over eight O, or two atoms of that metal, drawn at random from the perfect cell, and the difference is added to the initial-state shift. A defect's cell is aligned with the perfect one on the levels of the half of the atoms that lie furthest from the defect. The atoms described are any hydroxyl's O, the nearest metal to any H on metal and, where electrons are trapped, the nearby metal or pair of metals whose spheres gain most s electrons in r²SCAN. Beside an H, those must also match the metals that hold the electrons in our DFT code. If that leaves no O or no metal, the most changed one is added, which is that within 4 Å whose 1s level the defect moves most, up or down. In, Ga and Zn count as bonded to O within 2.65, 2.35 and 2.5 Å, and to H within 2.45, 2.2 and 2.25, and H to O within 1.3. An initial-state shift can have the wrong sign beside a defect: in our first 450 or so defects, r²SCAN's hole added 0.4 to 1.0 eV at a hydroxyl, and took 0.3 to 1.0 eV from a metal with trapped electrons, 0.2 ± 0.1 from a hydride's metal and 0.1 ± 0.2 from an O beside a vacancy. Beside a charged defect that was alone, with no free carriers, the shifts would be roughly 0.2 eV higher for each positive charge and lower for each negative one, which can be 100% of them, and that isn't added. The few drawn atoms leave the zero of the shifts with a hole unsure by about 0.04 eV, or 8% of a shift of 0.5 eV. In five defects' cells, a cutoff of 600 eV or four k-points moved r²SCAN's shifts by at most 0.01 eV, or 2% of their mean size. Between gases, such shifts were within about 5% of those of PySCF with all electrons, though each metal had only two or three gases. No larger cell was tried, and no second code has repeated a film. Against hydroxyls' measured O 1s shifts in eight crystalline hydroxides and oxyhydroxides, r²SCAN's were 14% (0.16 eV) off on average, mostly too small, which passes our bar of 25%. LAK's and HSE06's were 12% off. In amorphous InGaZnO₄, ZnGa₂O₄ and ZnAl₂O₄, seven separations of O 1s from a metal's line, less the same in that metal's own oxide, were 92% (0.23 eV) off in r²SCAN, which misses that bar, though the sources themselves scatter by 0.1 to 0.3 eV. The shifts of metal–metal bonds in GaSe and InSe had the right sign and were 33% too small, but are too few for a test. No shift at a vacancy or a hydride was checked."], "members": [{"member": "cell 1, site 126", "note": "Its form leaves a lasting rearrangement of the film.", "r²SCAN": 1.0}, {"member": "cell 1, site 134", "note": "Its form leaves a lasting rearrangement of the film. Its form lies over another that a wider search found at its site.", "r²SCAN": 1.0}, {"r²SCAN": 2.0}, {"member": "cell 1, site 140", "r²SCAN": -1.0}, {"member": "cell 1, site 98", "note": "Its form leaves a lasting rearrangement of the film.", "r²SCAN": 0.0}, {"member": "cell 2, site 130", "note": "Its form leaves a lasting rearrangement of the film.", "r²SCAN": 2.0}, {"member": "cell 2, site 136", "note": "Its form leaves a lasting rearrangement of the film. Its form lies over another that a wider search found at its site.", "r²SCAN": -1.0}, {"note": "Its form leaves a lasting rearrangement of the film.", "r²SCAN": 0.0}, {"member": "cell 2, site 167", "r²SCAN": 0.0}, {"member": "cell 2, site 171", "r²SCAN": 4.0}, {"member": "cell 3, site 163", "r²SCAN": -1.0}, {"member": "cell 3, site 165", "r²SCAN": 2.0}, {"member": "cell 3, site 166", "note": "Its form leaves a lasting rearrangement of the film.", "r²SCAN": -1.0}, {"member": "cell 3, site 84", "note": "Its form leaves a lasting rearrangement of the film.", "r²SCAN": 2.0}, {"member": "cell 4, site 133", "r²SCAN": 2.0}, {"member": "cell 4, site 160", "r²SCAN": 1.0}, {"member": "cell 4, site 168", "note": "Its form leaves a lasting rearrangement of the film.", "r²SCAN": 1.0}, {"member": "cell 4, site 98", "r²SCAN": 1.0}, {"member": "cell 5, site 103", "r²SCAN": 0.0}, {"member": "cell 5, site 151", "r²SCAN": 0.0}, {"member": "cell 5, site 157", "r²SCAN": 0.0}, {"member": "cell 5, site 165", "note": "Its form lies over another that a wider search found at its site.", "r²SCAN": 0.0}, {"member": "cell 6, site 143", "note": "Its form leaves a lasting rearrangement of the film.", "r²SCAN": 1.0}, {"member": "cell 6, site 170", "r²SCAN": 0.0}, {"member": "cell 6, site 173", "r²SCAN": 0.0}, {"member": "cell 6, site 86", "note": "Its form leaves a lasting rearrangement of the film.", "r²SCAN": 0.0}, {"member": "cell 7, site 106", "note": "Its form leaves a lasting rearrangement of the film.", "r²SCAN": 0.0}, {"member": "cell 7, site 130", "note": "Its form leaves a lasting rearrangement of the film. Its form lies over another that a wider search found at its site.", "r²SCAN": 0.0}, {"member": "cell 7, site 130, from a later search", "r²SCAN": 0.0}, {"member": "cell 7, site 164", "note": "Its form leaves a lasting rearrangement of the film. Its form lies over another that a wider search found at its site.", "r²SCAN": 0.0}, {"member": "cell 7, site 169", "r²SCAN": 1.0}]}, {"quantity": "the Ga 2p shift of a metal with a share of the trapped electrons at charge 0, with the hole, in eV", "methods_and_checks": ["Plane-wave PAW DFT in VASP 6.6.1, with the potentials In_d, Ga_d_GW, Zn, O and H, at 450 eV, in a periodic amorphous cell of about 72 metal atoms, made self-consistent at the one k-point (¼, ¼, ¼). Each run begins with a rough one in PBEsol, which in a charged cell gives a BRMIX warning, as it starts from neutral atoms. Every run is a single point at a structure that r²SCAN relaxed in our DFT code, in a cell that a learned potential had quenched. A defect's structure is a minimum from a search about one site. It needn't be the lowest there, nor its charge the stable one. The cell has one defect for about 100 O, and a uniform background cancels any charge. Its O are matched to the perfect film's by the least movement, which also names any vacant site, and a distance from the defect is from the nearest of that site and its H. r²SCAN and LAK are meta-GGAs, and HSE06 is a screened hybrid. A shift is a core electron's binding energy, as XPS sees it, less its element's mean in the perfect cell. An initial-state shift has no hole, and is that of the depth of r²SCAN's 1s level, for the metals too. A shift with the hole comes from the cost in total energy of taking an electron from one atom's O 1s, In 3d, Ga 2p or Zn 2p shell and out of the cell, while the valence electrons relax, without spin, and the atoms and the other core electrons are held. That cost less the 1s level's depth is set against its mean over eight O, or two atoms of that metal, drawn at random from the perfect cell, and the difference is added to the initial-state shift. A defect's cell is aligned with the perfect one on the levels of the half of the atoms that lie furthest from the defect. The atoms described are any hydroxyl's O, the nearest metal to any H on metal and, where electrons are trapped, the nearby metal or pair of metals whose spheres gain most s electrons in r²SCAN. Beside an H, those must also match the metals that hold the electrons in our DFT code. If that leaves no O or no metal, the most changed one is added, which is that within 4 Å whose 1s level the defect moves most, up or down. In, Ga and Zn count as bonded to O within 2.65, 2.35 and 2.5 Å, and to H within 2.45, 2.2 and 2.25, and H to O within 1.3. An initial-state shift can have the wrong sign beside a defect: in our first 450 or so defects, r²SCAN's hole added 0.4 to 1.0 eV at a hydroxyl, and took 0.3 to 1.0 eV from a metal with trapped electrons, 0.2 ± 0.1 from a hydride's metal and 0.1 ± 0.2 from an O beside a vacancy. Beside a charged defect that was alone, with no free carriers, the shifts would be roughly 0.2 eV higher for each positive charge and lower for each negative one, which can be 100% of them, and that isn't added. The few drawn atoms leave the zero of the shifts with a hole unsure by about 0.04 eV, or 8% of a shift of 0.5 eV. In five defects' cells, a cutoff of 600 eV or four k-points moved r²SCAN's shifts by at most 0.01 eV, or 2% of their mean size. Between gases, such shifts were within about 5% of those of PySCF with all electrons, though each metal had only two or three gases. No larger cell was tried, and no second code has repeated a film. Against hydroxyls' measured O 1s shifts in eight crystalline hydroxides and oxyhydroxides, r²SCAN's were 14% (0.16 eV) off on average, mostly too small, which passes our bar of 25%. LAK's and HSE06's were 12% off. In amorphous InGaZnO₄, ZnGa₂O₄ and ZnAl₂O₄, seven separations of O 1s from a metal's line, less the same in that metal's own oxide, were 92% (0.23 eV) off in r²SCAN, which misses that bar, though the sources themselves scatter by 0.1 to 0.3 eV. The shifts of metal–metal bonds in GaSe and InSe had the right sign and were 33% too small, but are too few for a test. No shift at a vacancy or a hydride was checked."], "members": [{"member": "cell 1, site 126, Ga 59 (3 O)", "r²SCAN": -0.34, "LAK": -0.42, "HSE06": -0.35}, {"note": "Its form relaxes to another structure in HSE06.", "r²SCAN": -0.2, "LAK": -0.21, "HSE06": -0.23}, {"LAK": -0.41, "HSE06": -0.36}, {"r²SCAN": -0.24}, {"r²SCAN": -0.09, "LAK": -0.15, "HSE06": -0.1}, {"r²SCAN": -0.44, "LAK": -0.52, "HSE06": -0.49}, {"member": "cell 7, site 164, Ga 58 (3 O)", "note": "Its form lies over another that a wider search found at its site.", "r²SCAN": -0.6, "HSE06": -0.65}, {"member": "cell 7, site 164, from a later search, Ga 58 (3 O)", "r²SCAN": -0.88, "LAK": -0.91, "HSE06": -0.94}]}, {"quantity": "the In 3d shift of a metal with a share of the trapped electrons at charge 0, with the hole, in eV", "methods_and_checks": ["Plane-wave PAW DFT in VASP 6.6.1, with the potentials In_d, Ga_d_GW, Zn, O and H, at 450 eV, in a periodic amorphous cell of about 72 metal atoms, made self-consistent at the one k-point (¼, ¼, ¼). Each run begins with a rough one in PBEsol, which in a charged cell gives a BRMIX warning, as it starts from neutral atoms. Every run is a single point at a structure that r²SCAN relaxed in our DFT code, in a cell that a learned potential had quenched. A defect's structure is a minimum from a search about one site. It needn't be the lowest there, nor its charge the stable one. The cell has one defect for about 100 O, and a uniform background cancels any charge. Its O are matched to the perfect film's by the least movement, which also names any vacant site, and a distance from the defect is from the nearest of that site and its H. r²SCAN and LAK are meta-GGAs, and HSE06 is a screened hybrid. A shift is a core electron's binding energy, as XPS sees it, less its element's mean in the perfect cell. An initial-state shift has no hole, and is that of the depth of r²SCAN's 1s level, for the metals too. A shift with the hole comes from the cost in total energy of taking an electron from one atom's O 1s, In 3d, Ga 2p or Zn 2p shell and out of the cell, while the valence electrons relax, without spin, and the atoms and the other core electrons are held. That cost less the 1s level's depth is set against its mean over eight O, or two atoms of that metal, drawn at random from the perfect cell, and the difference is added to the initial-state shift. A defect's cell is aligned with the perfect one on the levels of the half of the atoms that lie furthest from the defect. The atoms described are any hydroxyl's O, the nearest metal to any H on metal and, where electrons are trapped, the nearby metal or pair of metals whose spheres gain most s electrons in r²SCAN. Beside an H, those must also match the metals that hold the electrons in our DFT code. If that leaves no O or no metal, the most changed one is added, which is that within 4 Å whose 1s level the defect moves most, up or down. In, Ga and Zn count as bonded to O within 2.65, 2.35 and 2.5 Å, and to H within 2.45, 2.2 and 2.25, and H to O within 1.3. An initial-state shift can have the wrong sign beside a defect: in our first 450 or so defects, r²SCAN's hole added 0.4 to 1.0 eV at a hydroxyl, and took 0.3 to 1.0 eV from a metal with trapped electrons, 0.2 ± 0.1 from a hydride's metal and 0.1 ± 0.2 from an O beside a vacancy. Beside a charged defect that was alone, with no free carriers, the shifts would be roughly 0.2 eV higher for each positive charge and lower for each negative one, which can be 100% of them, and that isn't added. The few drawn atoms leave the zero of the shifts with a hole unsure by about 0.04 eV, or 8% of a shift of 0.5 eV. In five defects' cells, a cutoff of 600 eV or four k-points moved r²SCAN's shifts by at most 0.01 eV, or 2% of their mean size. Between gases, such shifts were within about 5% of those of PySCF with all electrons, though each metal had only two or three gases. No larger cell was tried, and no second code has repeated a film. Against hydroxyls' measured O 1s shifts in eight crystalline hydroxides and oxyhydroxides, r²SCAN's were 14% (0.16 eV) off on average, mostly too small, which passes our bar of 25%. LAK's and HSE06's were 12% off. In amorphous InGaZnO₄, ZnGa₂O₄ and ZnAl₂O₄, seven separations of O 1s from a metal's line, less the same in that metal's own oxide, were 92% (0.23 eV) off in r²SCAN, which misses that bar, though the sources themselves scatter by 0.1 to 0.3 eV. The shifts of metal–metal bonds in GaSe and InSe had the right sign and were 33% too small, but are too few for a test. No shift at a vacancy or a hydride was checked."], "members": [{"member": "cell 1, site 126, In 27 (4 O)", "r²SCAN": -0.27, "LAK": -0.27}, {"r²SCAN": -0.42, "LAK": -0.42, "HSE06": -0.5}, {"member": "cell 1, site 98, In 0 (4 O)", "note": "Its form relaxes to another structure in HSE06.", "LAK": -0.19, "HSE06": -0.21}, {"member": "cell 1, site 98, In 19 (3 O)", "note": "Its form relaxes to another structure in HSE06.", "HSE06": -0.5}, {"member": "cell 1, site 98, from a later search, In 0 (4 O)", "note": "Its form is shallow in r²SCAN, and may ionise in a larger cell."}, {"member": "cell 1, site 98, from a later search, In 7 (4 O)", "note": "Its form is shallow in r²SCAN, and may ionise in a larger cell."}, {"member": "cell 2, site 130, In 37 (5 O)", "note": "Its form is shallow in r²SCAN, and may ionise in a larger cell.", "r²SCAN": -0.45, "LAK": -0.45, "HSE06": -0.57}, {"r²SCAN": -0.24, "LAK": -0.26, "HSE06": -0.28}, {"r²SCAN": 0.03, "LAK": 0.0, "HSE06": 0.03}, {"note": "Its form leaves a lasting rearrangement of the film.", "LAK": -0.64, "HSE06": -0.64}, {"note": "Its form leaves a lasting rearrangement of the film.", "r²SCAN": 0.0, "LAK": 0.02, "HSE06": -0.04}, {"member": "cell 3, site 163, In 17 (4 O)", "note": "Its form is shallow in r²SCAN, and may ionise in a larger cell.", "r²SCAN": -0.46, "HSE06": -0.55}, {"member": "cell 3, site 163, In 40 (4 O)", "note": "Its form is shallow in r²SCAN, and may ionise in a larger cell.", "r²SCAN": -0.42, "HSE06": -0.49}, {"member": "cell 4, site 133, In 9 (4 O)", "note": "Its form is shallow in r²SCAN, and may ionise in a larger cell."}, {"r²SCAN": -0.05, "LAK": -0.05, "HSE06": -0.11}, {"r²SCAN": -0.35, "LAK": -0.38}, {"member": "cell 4, site 98, In 22 (4 O)", "note": "Its form is shallow in r²SCAN, and may ionise in a larger cell.", "r²SCAN": -0.53}, {"member": "cell 4, site 98, In 37 (5 O)", "note": "Its form is shallow in r²SCAN, and may ionise in a larger cell.", "r²SCAN": -0.05, "LAK": -0.06, "HSE06": -0.1}, {"note": "Its form leaves a lasting rearrangement of the film.", "r²SCAN": -0.24, "LAK": -0.27, "HSE06": -0.3}, {"note": "Its form leaves a lasting rearrangement of the film.", "LAK": -0.24}, {"r²SCAN": -0.18, "HSE06": -0.23}, {"HSE06": -0.3}, {"LAK": -0.26, "HSE06": -0.27}, {"r²SCAN": 0.08, "LAK": 0.11, "HSE06": 0.07}, {"member": "cell 6, site 170, In 2 (5 O)", "note": "Its form is shallow in r²SCAN, and may ionise in a larger cell.", "r²SCAN": -0.23}, {"member": "cell 6, site 170, In 40 (4 O)", "note": "Its form is shallow in r²SCAN, and may ionise in a larger cell.", "r²SCAN": -0.23, "LAK": -0.27}, {"member": "cell 6, site 173, In 29 (4 O)", "r²SCAN": 0.08, "LAK": 0.1, "HSE06": 0.04}, {"member": "cell 6, site 173, In 42 (4 O)", "r²SCAN": -0.38, "LAK": -0.46}, {"member": "cell 6, site 86, In 13 (4 O)", "r²SCAN": -0.57}, {"member": "cell 6, site 86, In 46 (4 O)", "r²SCAN": -0.38, "LAK": -0.44, "HSE06": -0.44}, {"member": "cell 7, site 106, In 16 (3 O)", "note": "Its form leaves a lasting rearrangement of the film.", "r²SCAN": -0.05, "LAK": -0.11, "HSE06": -0.07}, {"member": "cell 7, site 106, In 19 (4 O)", "note": "Its form leaves a lasting rearrangement of the film.", "r²SCAN": 0.13, "LAK": 0.07, "HSE06": 0.11}, {"member": "cell 7, site 130, In 22 (4 O)", "r²SCAN": 0.23, "LAK": 0.19, "HSE06": 0.24}, {"member": "cell 7, site 130, In 4 (4 O)", "r²SCAN": -0.18, "LAK": -0.24, "HSE06": -0.2}, {"member": "cell 7, site 169, In 1 (5 O)", "r²SCAN": -0.21, "LAK": -0.28, "HSE06": -0.26}, {"member": "cell 7, site 169, In 45 (3 O)", "LAK": -0.21, "HSE06": -0.2}]}, {"quantity": "the In 3d shift of the most changed metal within 4 Å at charge +2, with the hole, in eV", "methods_and_checks": ["Plane-wave PAW DFT in VASP 6.6.1, with the potentials In_d, Ga_d_GW, Zn, O and H, at 450 eV, in a periodic amorphous cell of about 72 metal atoms, made self-consistent at the one k-point (¼, ¼, ¼). Each run begins with a rough one in PBEsol, which in a charged cell gives a BRMIX warning, as it starts from neutral atoms. Every run is a single point at a structure that r²SCAN relaxed in our DFT code, in a cell that a learned potential had quenched. A defect's structure is a minimum from a search about one site. It needn't be the lowest there, nor its charge the stable one. The cell has one defect for about 100 O, and a uniform background cancels any charge. Its O are matched to the perfect film's by the least movement, which also names any vacant site, and a distance from the defect is from the nearest of that site and its H. r²SCAN and LAK are meta-GGAs, and HSE06 is a screened hybrid. A shift is a core electron's binding energy, as XPS sees it, less its element's mean in the perfect cell. An initial-state shift has no hole, and is that of the depth of r²SCAN's 1s level, for the metals too. A shift with the hole comes from the cost in total energy of taking an electron from one atom's O 1s, In 3d, Ga 2p or Zn 2p shell and out of the cell, while the valence electrons relax, without spin, and the atoms and the other core electrons are held. That cost less the 1s level's depth is set against its mean over eight O, or two atoms of that metal, drawn at random from the perfect cell, and the difference is added to the initial-state shift. A defect's cell is aligned with the perfect one on the levels of the half of the atoms that lie furthest from the defect. The atoms described are any hydroxyl's O, the nearest metal to any H on metal and, where electrons are trapped, the nearby metal or pair of metals whose spheres gain most s electrons in r²SCAN. Beside an H, those must also match the metals that hold the electrons in our DFT code. If that leaves no O or no metal, the most changed one is added, which is that within 4 Å whose 1s level the defect moves most, up or down. In, Ga and Zn count as bonded to O within 2.65, 2.35 and 2.5 Å, and to H within 2.45, 2.2 and 2.25, and H to O within 1.3. An initial-state shift can have the wrong sign beside a defect: in our first 450 or so defects, r²SCAN's hole added 0.4 to 1.0 eV at a hydroxyl, and took 0.3 to 1.0 eV from a metal with trapped electrons, 0.2 ± 0.1 from a hydride's metal and 0.1 ± 0.2 from an O beside a vacancy. Beside a charged defect that was alone, with no free carriers, the shifts would be roughly 0.2 eV higher for each positive charge and lower for each negative one, which can be 100% of them, and that isn't added. The few drawn atoms leave the zero of the shifts with a hole unsure by about 0.04 eV, or 8% of a shift of 0.5 eV. In five defects' cells, a cutoff of 600 eV or four k-points moved r²SCAN's shifts by at most 0.01 eV, or 2% of their mean size. Between gases, such shifts were within about 5% of those of PySCF with all electrons, though each metal had only two or three gases. No larger cell was tried, and no second code has repeated a film. Against hydroxyls' measured O 1s shifts in eight crystalline hydroxides and oxyhydroxides, r²SCAN's were 14% (0.16 eV) off on average, mostly too small, which passes our bar of 25%. LAK's and HSE06's were 12% off. In amorphous InGaZnO₄, ZnGa₂O₄ and ZnAl₂O₄, seven separations of O 1s from a metal's line, less the same in that metal's own oxide, were 92% (0.23 eV) off in r²SCAN, which misses that bar, though the sources themselves scatter by 0.1 to 0.3 eV. The shifts of metal–metal bonds in GaSe and InSe had the right sign and were 33% too small, but are too few for a test. No shift at a vacancy or a hydride was checked."], "members": [{"member": "cell 1, site 126, In 27 (5 O)", "note": "Its form leaves a lasting rearrangement of the film.", "LAK": 0.18, "HSE06": 0.21}, {"note": "Its form leaves a lasting rearrangement of the film. Its form lies over another that a wider search found at its site.", "r²SCAN": 0.04, "LAK": 0.07, "HSE06": 0.05}, {"HSE06": 0.66}, {"member": "cell 1, site 98, In 39 (5 O)", "note": "Its form leaves a lasting rearrangement of the film.", "r²SCAN": -0.64, "LAK": -0.68, "HSE06": -0.66}, {"member": "cell 2, site 130, In 16 (5 O)", "note": "Its form leaves a lasting rearrangement of the film.", "r²SCAN": -0.02, "LAK": -0.03, "HSE06": 0.02}, {"note": "Its form leaves a lasting rearrangement of the film. Its form lies over another that a wider search found at its site."}, {"note": "Its form leaves a lasting rearrangement of the film.", "HSE06": 0.35}, {"member": "cell 2, site 171, In 47 (5 O)", "r²SCAN": 0.63, "LAK": 0.65}, {"member": "cell 3, site 163, In 17 (5 O)", "LAK": 0.44}, {"r²SCAN": 0.27, "LAK": 0.28}, {"member": "cell 3, site 166, In 20 (5 O)", "note": "Its form leaves a lasting rearrangement of the film.", "r²SCAN": 0.04, "LAK": 0.03, "HSE06": 0.07}, {"member": "cell 3, site 84, In 10 (5 O)", "note": "Its form leaves a lasting rearrangement of the film.", "r²SCAN": 0.69, "LAK": 0.75, "HSE06": 0.76}, {"member": "cell 4, site 133, In 16 (5 O)", "LAK": 0.63, "HSE06": 0.65}, {"r²SCAN": 0.81, "LAK": 0.8, "HSE06": 0.92}, {"note": "Its form leaves a lasting rearrangement of the film."}, {"member": "cell 6, site 170, In 2 (5 O)", "r²SCAN": 0.7, "HSE06": 0.75}, {"member": "cell 6, site 173, In 29 (5 O)", "r²SCAN": 0.89, "LAK": 0.9, "HSE06": 0.96}, {"member": "cell 6, site 86, In 15 (5 O)", "note": "Its form leaves a lasting rearrangement of the film.", "r²SCAN": 0.3}, {"member": "cell 7, site 106, In 19 (5 O)", "note": "Its form leaves a lasting rearrangement of the film.", "LAK": 0.52, "HSE06": 0.63}, {"member": "cell 7, site 130, In 24 (5 O)", "note": "Its form leaves a lasting rearrangement of the film. Its form lies over another that a wider search found at its site.", "LAK": 0.45, "HSE06": 0.5}, {"member": "cell 7, site 130, from a later search, In 26 (4 O)", "r²SCAN": 0.77, "LAK": 0.76, "HSE06": 0.84}, {"member": "cell 7, site 169, In 1 (5 O)", "LAK": 0.5}]}, {"quantity": "the O 1s shift of the most changed O within 4 Å at charge 0, with the hole, in eV", "methods_and_checks": ["Plane-wave PAW DFT in VASP 6.6.1, with the potentials In_d, Ga_d_GW, Zn, O and H, at 450 eV, in a periodic amorphous cell of about 72 metal atoms, made self-consistent at the one k-point (¼, ¼, ¼). Each run begins with a rough one in PBEsol, which in a charged cell gives a BRMIX warning, as it starts from neutral atoms. Every run is a single point at a structure that r²SCAN relaxed in our DFT code, in a cell that a learned potential had quenched. A defect's structure is a minimum from a search about one site. It needn't be the lowest there, nor its charge the stable one. The cell has one defect for about 100 O, and a uniform background cancels any charge. Its O are matched to the perfect film's by the least movement, which also names any vacant site, and a distance from the defect is from the nearest of that site and its H. r²SCAN and LAK are meta-GGAs, and HSE06 is a screened hybrid. A shift is a core electron's binding energy, as XPS sees it, less its element's mean in the perfect cell. An initial-state shift has no hole, and is that of the depth of r²SCAN's 1s level, for the metals too. A shift with the hole comes from the cost in total energy of taking an electron from one atom's O 1s, In 3d, Ga 2p or Zn 2p shell and out of the cell, while the valence electrons relax, without spin, and the atoms and the other core electrons are held. That cost less the 1s level's depth is set against its mean over eight O, or two atoms of that metal, drawn at random from the perfect cell, and the difference is added to the initial-state shift. A defect's cell is aligned with the perfect one on the levels of the half of the atoms that lie furthest from the defect. The atoms described are any hydroxyl's O, the nearest metal to any H on metal and, where electrons are trapped, the nearby metal or pair of metals whose spheres gain most s electrons in r²SCAN. Beside an H, those must also match the metals that hold the electrons in our DFT code. If that leaves no O or no metal, the most changed one is added, which is that within 4 Å whose 1s level the defect moves most, up or down. In, Ga and Zn count as bonded to O within 2.65, 2.35 and 2.5 Å, and to H within 2.45, 2.2 and 2.25, and H to O within 1.3. An initial-state shift can have the wrong sign beside a defect: in our first 450 or so defects, r²SCAN's hole added 0.4 to 1.0 eV at a hydroxyl, and took 0.3 to 1.0 eV from a metal with trapped electrons, 0.2 ± 0.1 from a hydride's metal and 0.1 ± 0.2 from an O beside a vacancy. Beside a charged defect that was alone, with no free carriers, the shifts would be roughly 0.2 eV higher for each positive charge and lower for each negative one, which can be 100% of them, and that isn't added. The few drawn atoms leave the zero of the shifts with a hole unsure by about 0.04 eV, or 8% of a shift of 0.5 eV. In five defects' cells, a cutoff of 600 eV or four k-points moved r²SCAN's shifts by at most 0.01 eV, or 2% of their mean size. Between gases, such shifts were within about 5% of those of PySCF with all electrons, though each metal had only two or three gases. No larger cell was tried, and no second code has repeated a film. Against hydroxyls' measured O 1s shifts in eight crystalline hydroxides and oxyhydroxides, r²SCAN's were 14% (0.16 eV) off on average, mostly too small, which passes our bar of 25%. LAK's and HSE06's were 12% off. In amorphous InGaZnO₄, ZnGa₂O₄ and ZnAl₂O₄, seven separations of O 1s from a metal's line, less the same in that metal's own oxide, were 92% (0.23 eV) off in r²SCAN, which misses that bar, though the sources themselves scatter by 0.1 to 0.3 eV. The shifts of metal–metal bonds in GaSe and InSe had the right sign and were 33% too small, but are too few for a test. No shift at a vacancy or a hydride was checked."], "members": [{"member": "cell 1, site 126, O 109 (InGaZn2)", "r²SCAN": 0.41, "LAK": 0.42, "HSE06": 0.39}, {"note": "Its form relaxes to another structure in HSE06.", "r²SCAN": -0.13, "LAK": -0.13}, {"r²SCAN": 0.82, "LAK": 0.82, "HSE06": 0.83}, {"member": "cell 1, site 98, O 98 (In4)", "note": "Its form relaxes to another structure in HSE06.", "r²SCAN": 0.09, "LAK": 0.08, "HSE06": 0.11}, {"note": "Its form is shallow in r²SCAN, and may ionise in a larger cell.", "r²SCAN": -0.4, "LAK": -0.4}, {"note": "Its form is shallow in r²SCAN, and may ionise in a larger cell.", "r²SCAN": -0.77, "LAK": -0.82, "HSE06": -0.84}, {"LAK": 0.46, "HSE06": 0.49}, {"note": "Its form leaves a lasting rearrangement of the film.", "r²SCAN": 0.06, "LAK": 0.05, "HSE06": 0.06}, {"member": "cell 3, site 163, O 123 (In3)", "note": "Its form is shallow in r²SCAN, and may ionise in a larger cell.", "LAK": -0.41, "HSE06": -0.38}, {"member": "cell 4, site 133, O 100 (In3Zn)", "note": "Its form is shallow in r²SCAN, and may ionise in a larger cell.", "r²SCAN": 0.15, "LAK": 0.09, "HSE06": 0.13}, {"r²SCAN": 0.15, "LAK": 0.16, "HSE06": 0.12}, {"r²SCAN": 0.05, "LAK": 0.05, "HSE06": 0.06}, {"member": "cell 4, site 98, O 102 (In2Ga)", "note": "Its form is shallow in r²SCAN, and may ionise in a larger cell.", "r²SCAN": 0.27, "LAK": 0.27, "HSE06": 0.26}, {"note": "Its form leaves a lasting rearrangement of the film.", "r²SCAN": -0.01, "LAK": -0.04, "HSE06": -0.08}, {"LAK": 0.34}, {"LAK": -0.5}, {"r²SCAN": 0.55, "HSE06": 0.58}, {"member": "cell 6, site 170, O 127 (In3)", "note": "Its form is shallow in r²SCAN, and may ionise in a larger cell.", "HSE06": -0.49}, {"member": "cell 6, site 173, O 114 (In2Ga)", "r²SCAN": -0.05, "LAK": -0.06, "HSE06": -0.06}, {"member": "cell 6, site 86, O 73 (In2Zn)", "r²SCAN": -0.7, "LAK": -0.72, "HSE06": -0.78}, {"member": "cell 7, site 106, O 74 (In2GaZn)", "note": "Its form leaves a lasting rearrangement of the film.", "r²SCAN": 0.0, "LAK": -0.03, "HSE06": -0.02}, {"member": "cell 7, site 130, O 138 (In4)", "r²SCAN": -0.06, "LAK": -0.08, "HSE06": -0.05}, {"member": "cell 7, site 164, O 148 (InGa2Zn)", "note": "Its form lies over another that a wider search found at its site.", "r²SCAN": 0.96, "LAK": 0.94, "HSE06": 0.96}, {"member": "cell 7, site 164, from a later search, O 148 (InGa2Zn)", "r²SCAN": 1.24, "LAK": 1.25, "HSE06": 1.28}, {"r²SCAN": 0.13, "LAK": 0.13}]}, {"quantity": "the O 1s shift of the most changed O within 4 Å at charge +2, with the hole, in eV", "methods_and_checks": ["Plane-wave PAW DFT in VASP 6.6.1, with the potentials In_d, Ga_d_GW, Zn, O and H, at 450 eV, in a periodic amorphous cell of about 72 metal atoms, made self-consistent at the one k-point (¼, ¼, ¼). Each run begins with a rough one in PBEsol, which in a charged cell gives a BRMIX warning, as it starts from neutral atoms. Every run is a single point at a structure that r²SCAN relaxed in our DFT code, in a cell that a learned potential had quenched. A defect's structure is a minimum from a search about one site. It needn't be the lowest there, nor its charge the stable one. The cell has one defect for about 100 O, and a uniform background cancels any charge. Its O are matched to the perfect film's by the least movement, which also names any vacant site, and a distance from the defect is from the nearest of that site and its H. r²SCAN and LAK are meta-GGAs, and HSE06 is a screened hybrid. A shift is a core electron's binding energy, as XPS sees it, less its element's mean in the perfect cell. An initial-state shift has no hole, and is that of the depth of r²SCAN's 1s level, for the metals too. A shift with the hole comes from the cost in total energy of taking an electron from one atom's O 1s, In 3d, Ga 2p or Zn 2p shell and out of the cell, while the valence electrons relax, without spin, and the atoms and the other core electrons are held. That cost less the 1s level's depth is set against its mean over eight O, or two atoms of that metal, drawn at random from the perfect cell, and the difference is added to the initial-state shift. A defect's cell is aligned with the perfect one on the levels of the half of the atoms that lie furthest from the defect. The atoms described are any hydroxyl's O, the nearest metal to any H on metal and, where electrons are trapped, the nearby metal or pair of metals whose spheres gain most s electrons in r²SCAN. Beside an H, those must also match the metals that hold the electrons in our DFT code. If that leaves no O or no metal, the most changed one is added, which is that within 4 Å whose 1s level the defect moves most, up or down. In, Ga and Zn count as bonded to O within 2.65, 2.35 and 2.5 Å, and to H within 2.45, 2.2 and 2.25, and H to O within 1.3. An initial-state shift can have the wrong sign beside a defect: in our first 450 or so defects, r²SCAN's hole added 0.4 to 1.0 eV at a hydroxyl, and took 0.3 to 1.0 eV from a metal with trapped electrons, 0.2 ± 0.1 from a hydride's metal and 0.1 ± 0.2 from an O beside a vacancy. Beside a charged defect that was alone, with no free carriers, the shifts would be roughly 0.2 eV higher for each positive charge and lower for each negative one, which can be 100% of them, and that isn't added. The few drawn atoms leave the zero of the shifts with a hole unsure by about 0.04 eV, or 8% of a shift of 0.5 eV. In five defects' cells, a cutoff of 600 eV or four k-points moved r²SCAN's shifts by at most 0.01 eV, or 2% of their mean size. Between gases, such shifts were within about 5% of those of PySCF with all electrons, though each metal had only two or three gases. No larger cell was tried, and no second code has repeated a film. Against hydroxyls' measured O 1s shifts in eight crystalline hydroxides and oxyhydroxides, r²SCAN's were 14% (0.16 eV) off on average, mostly too small, which passes our bar of 25%. LAK's and HSE06's were 12% off. In amorphous InGaZnO₄, ZnGa₂O₄ and ZnAl₂O₄, seven separations of O 1s from a metal's line, less the same in that metal's own oxide, were 92% (0.23 eV) off in r²SCAN, which misses that bar, though the sources themselves scatter by 0.1 to 0.3 eV. The shifts of metal–metal bonds in GaSe and InSe had the right sign and were 33% too small, but are too few for a test. No shift at a vacancy or a hydride was checked."], "members": [{"member": "cell 1, site 126, O 109 (InGaZn2)", "note": "Its form leaves a lasting rearrangement of the film.", "r²SCAN": 0.82, "LAK": 0.86, "HSE06": 0.86}, {"note": "Its form leaves a lasting rearrangement of the film. Its form lies over another that a wider search found at its site.", "r²SCAN": 0.41, "HSE06": 0.45}, {"r²SCAN": 1.06, "LAK": 1.09, "HSE06": 1.1}, {"member": "cell 1, site 98, O 105 (In3)", "note": "Its form leaves a lasting rearrangement of the film.", "r²SCAN": 0.19, "HSE06": 0.24}, {"member": "cell 2, site 130, O 95 (In4)", "note": "Its form leaves a lasting rearrangement of the film.", "r²SCAN": 0.19, "LAK": 0.18}, {"note": "Its form leaves a lasting rearrangement of the film. Its form lies over another that a wider search found at its site.", "r²SCAN": 0.65, "LAK": 0.65, "HSE06": 0.69}, {"note": "Its form leaves a lasting rearrangement of the film.", "r²SCAN": 0.12, "LAK": 0.13, "HSE06": 0.13}, {"LAK": 0.6}, {"member": "cell 2, site 171, O 93 (In3Ga)", "r²SCAN": 0.65, "LAK": 0.69, "HSE06": 0.69}, {"member": "cell 3, site 163, O 123 (In3)", "r²SCAN": 0.09, "LAK": 0.09, "HSE06": 0.12}, {"r²SCAN": -0.13, "LAK": -0.13, "HSE06": -0.12}, {"member": "cell 3, site 166, O 121 (In2GaZn)", "note": "Its form leaves a lasting rearrangement of the film.", "r²SCAN": 0.72, "LAK": 0.72}, {"member": "cell 3, site 84, O 146 (In2Ga)", "note": "Its form leaves a lasting rearrangement of the film.", "r²SCAN": 0.28, "HSE06": 0.3}, {"member": "cell 4, site 133, O 78 (InGaZn)", "r²SCAN": -0.28, "LAK": -0.27}, {"r²SCAN": 0.69, "LAK": 0.69, "HSE06": 0.76}, {"note": "Its form leaves a lasting rearrangement of the film."}, {"LAK": 0.63, "HSE06": 0.63}, {"r²SCAN": -0.19, "LAK": -0.16, "HSE06": -0.2}, {"r²SCAN": 0.77, "LAK": 0.79, "HSE06": 0.79}, {"member": "cell 5, site 157, O 126 (In2GaZn)", "r²SCAN": 0.69, "LAK": 0.69, "HSE06": 0.69}, {"note": "Its form lies over another that a wider search found at its site.", "r²SCAN": 0.1, "LAK": 0.09, "HSE06": 0.07}, {"note": "Its form leaves a lasting rearrangement of the film.", "r²SCAN": 0.07, "LAK": 0.1, "HSE06": 0.08}, {"member": "cell 6, site 170, O 127 (In3)", "LAK": -0.28, "HSE06": -0.3}, {"member": "cell 6, site 173, O 114 (In2Ga)", "r²SCAN": 0.24, "HSE06": 0.26}, {"note": "Its form leaves a lasting rearrangement of the film."}, {"member": "cell 7, site 106, O 135 (In4)", "note": "Its form leaves a lasting rearrangement of the film.", "r²SCAN": 0.2, "LAK": 0.21, "HSE06": 0.23}, {"member": "cell 7, site 130, O 75 (In2Zn)", "note": "Its form leaves a lasting rearrangement of the film. Its form lies over another that a wider search found at its site.", "LAK": -0.76, "HSE06": -0.76}, {"member": "cell 7, site 130, from a later search, O 138 (In4)", "r²SCAN": 0.99, "LAK": 1.01, "HSE06": 1.06}, {"member": "cell 7, site 164, O 89 (InGaZn)", "note": "Its form leaves a lasting rearrangement of the film. Its form lies over another that a wider search found at its site.", "r²SCAN": 0.4, "LAK": 0.45, "HSE06": 0.41}, {"r²SCAN": 0.5, "HSE06": 0.55}]}, {"quantity": "the Zn 2p shift of the most changed metal within 4 Å at charge +2, with the hole, in eV", "methods_and_checks": ["Plane-wave PAW DFT in VASP 6.6.1, with the potentials In_d, Ga_d_GW, Zn, O and H, at 450 eV, in a periodic amorphous cell of about 72 metal atoms, made self-consistent at the one k-point (¼, ¼, ¼). Each run begins with a rough one in PBEsol, which in a charged cell gives a BRMIX warning, as it starts from neutral atoms. Every run is a single point at a structure that r²SCAN relaxed in our DFT code, in a cell that a learned potential had quenched. A defect's structure is a minimum from a search about one site. It needn't be the lowest there, nor its charge the stable one. The cell has one defect for about 100 O, and a uniform background cancels any charge. Its O are matched to the perfect film's by the least movement, which also names any vacant site, and a distance from the defect is from the nearest of that site and its H. r²SCAN and LAK are meta-GGAs, and HSE06 is a screened hybrid. A shift is a core electron's binding energy, as XPS sees it, less its element's mean in the perfect cell. An initial-state shift has no hole, and is that of the depth of r²SCAN's 1s level, for the metals too. A shift with the hole comes from the cost in total energy of taking an electron from one atom's O 1s, In 3d, Ga 2p or Zn 2p shell and out of the cell, while the valence electrons relax, without spin, and the atoms and the other core electrons are held. That cost less the 1s level's depth is set against its mean over eight O, or two atoms of that metal, drawn at random from the perfect cell, and the difference is added to the initial-state shift. A defect's cell is aligned with the perfect one on the levels of the half of the atoms that lie furthest from the defect. The atoms described are any hydroxyl's O, the nearest metal to any H on metal and, where electrons are trapped, the nearby metal or pair of metals whose spheres gain most s electrons in r²SCAN. Beside an H, those must also match the metals that hold the electrons in our DFT code. If that leaves no O or no metal, the most changed one is added, which is that within 4 Å whose 1s level the defect moves most, up or down. In, Ga and Zn count as bonded to O within 2.65, 2.35 and 2.5 Å, and to H within 2.45, 2.2 and 2.25, and H to O within 1.3. An initial-state shift can have the wrong sign beside a defect: in our first 450 or so defects, r²SCAN's hole added 0.4 to 1.0 eV at a hydroxyl, and took 0.3 to 1.0 eV from a metal with trapped electrons, 0.2 ± 0.1 from a hydride's metal and 0.1 ± 0.2 from an O beside a vacancy. Beside a charged defect that was alone, with no free carriers, the shifts would be roughly 0.2 eV higher for each positive charge and lower for each negative one, which can be 100% of them, and that isn't added. The few drawn atoms leave the zero of the shifts with a hole unsure by about 0.04 eV, or 8% of a shift of 0.5 eV. In five defects' cells, a cutoff of 600 eV or four k-points moved r²SCAN's shifts by at most 0.01 eV, or 2% of their mean size. Between gases, such shifts were within about 5% of those of PySCF with all electrons, though each metal had only two or three gases. No larger cell was tried, and no second code has repeated a film. Against hydroxyls' measured O 1s shifts in eight crystalline hydroxides and oxyhydroxides, r²SCAN's were 14% (0.16 eV) off on average, mostly too small, which passes our bar of 25%. LAK's and HSE06's were 12% off. In amorphous InGaZnO₄, ZnGa₂O₄ and ZnAl₂O₄, seven separations of O 1s from a metal's line, less the same in that metal's own oxide, were 92% (0.23 eV) off in r²SCAN, which misses that bar, though the sources themselves scatter by 0.1 to 0.3 eV. The shifts of metal–metal bonds in GaSe and InSe had the right sign and were 33% too small, but are too few for a test. No shift at a vacancy or a hydride was checked."], "members": [{"r²SCAN": 0.26}, {"member": "cell 4, site 98, Zn 62 (3 O)", "r²SCAN": 0.37, "LAK": 0.36, "HSE06": 0.38}, {"r²SCAN": 0.08, "LAK": 0.1, "HSE06": 0.09}, {"member": "cell 5, site 157, Zn 71 (4 O)", "r²SCAN": 0.23, "LAK": 0.23, "HSE06": 0.27}, {"note": "Its form lies over another that a wider search found at its site.", "HSE06": 0.64}, {"note": "Its form leaves a lasting rearrangement of the film.", "r²SCAN": 0.19, "LAK": 0.19, "HSE06": 0.21}, {"member": "cell 7, site 164, Zn 60 (4 O)", "note": "Its form leaves a lasting rearrangement of the film. Its form lies over another that a wider search found at its site.", "r²SCAN": -0.08, "LAK": -0.09, "HSE06": -0.08}]}, {"quantity": "the Ga 2p shift of the most changed metal within 4 Å at charge +2, with the hole, in eV", "methods_and_checks": ["Plane-wave PAW DFT in VASP 6.6.1, with the potentials In_d, Ga_d_GW, Zn, O and H, at 450 eV, in a periodic amorphous cell of about 72 metal atoms, made self-consistent at the one k-point (¼, ¼, ¼). Each run begins with a rough one in PBEsol, which in a charged cell gives a BRMIX warning, as it starts from neutral atoms. Every run is a single point at a structure that r²SCAN relaxed in our DFT code, in a cell that a learned potential had quenched. A defect's structure is a minimum from a search about one site. It needn't be the lowest there, nor its charge the stable one. The cell has one defect for about 100 O, and a uniform background cancels any charge. Its O are matched to the perfect film's by the least movement, which also names any vacant site, and a distance from the defect is from the nearest of that site and its H. r²SCAN and LAK are meta-GGAs, and HSE06 is a screened hybrid. A shift is a core electron's binding energy, as XPS sees it, less its element's mean in the perfect cell. An initial-state shift has no hole, and is that of the depth of r²SCAN's 1s level, for the metals too. A shift with the hole comes from the cost in total energy of taking an electron from one atom's O 1s, In 3d, Ga 2p or Zn 2p shell and out of the cell, while the valence electrons relax, without spin, and the atoms and the other core electrons are held. That cost less the 1s level's depth is set against its mean over eight O, or two atoms of that metal, drawn at random from the perfect cell, and the difference is added to the initial-state shift. A defect's cell is aligned with the perfect one on the levels of the half of the atoms that lie furthest from the defect. The atoms described are any hydroxyl's O, the nearest metal to any H on metal and, where electrons are trapped, the nearby metal or pair of metals whose spheres gain most s electrons in r²SCAN. Beside an H, those must also match the metals that hold the electrons in our DFT code. If that leaves no O or no metal, the most changed one is added, which is that within 4 Å whose 1s level the defect moves most, up or down. In, Ga and Zn count as bonded to O within 2.65, 2.35 and 2.5 Å, and to H within 2.45, 2.2 and 2.25, and H to O within 1.3. An initial-state shift can have the wrong sign beside a defect: in our first 450 or so defects, r²SCAN's hole added 0.4 to 1.0 eV at a hydroxyl, and took 0.3 to 1.0 eV from a metal with trapped electrons, 0.2 ± 0.1 from a hydride's metal and 0.1 ± 0.2 from an O beside a vacancy. Beside a charged defect that was alone, with no free carriers, the shifts would be roughly 0.2 eV higher for each positive charge and lower for each negative one, which can be 100% of them, and that isn't added. The few drawn atoms leave the zero of the shifts with a hole unsure by about 0.04 eV, or 8% of a shift of 0.5 eV. In five defects' cells, a cutoff of 600 eV or four k-points moved r²SCAN's shifts by at most 0.01 eV, or 2% of their mean size. Between gases, such shifts were within about 5% of those of PySCF with all electrons, though each metal had only two or three gases. No larger cell was tried, and no second code has repeated a film. Against hydroxyls' measured O 1s shifts in eight crystalline hydroxides and oxyhydroxides, r²SCAN's were 14% (0.16 eV) off on average, mostly too small, which passes our bar of 25%. LAK's and HSE06's were 12% off. In amorphous InGaZnO₄, ZnGa₂O₄ and ZnAl₂O₄, seven separations of O 1s from a metal's line, less the same in that metal's own oxide, were 92% (0.23 eV) off in r²SCAN, which misses that bar, though the sources themselves scatter by 0.1 to 0.3 eV. The shifts of metal–metal bonds in GaSe and InSe had the right sign and were 33% too small, but are too few for a test. No shift at a vacancy or a hydride was checked."], "members": [{"r²SCAN": 0.41, "LAK": 0.44, "HSE06": 0.45}, {"r²SCAN": 0.36, "LAK": 0.35, "HSE06": 0.37}], "agreement": {"margin": 0.05, "all methods": {"on_each_member's_sign": {"agree": 2, "disagree": 0}, "on_each_pair's_order": {"agree": 0, "disagree": 0, "too_close_to_tell": 1}}, "LAK against r²SCAN": {"on_each_member's_sign": {"agree": 2, "disagree": 0}, "on_each_pair's_order": {"agree": 0, "disagree": 0, "too_close_to_tell": 1}, "mean_difference": 0.01, "mean_absolute_difference_as_percent_of_the_mean_size": 5.2, "mean_absolute_difference_in_changes_between_members_as_percent_of_their_mean_size": null}, "HSE06 against r²SCAN": {"on_each_member's_sign": {"agree": 2, "disagree": 0}, "on_each_pair's_order": {"agree": 0, "disagree": 0, "too_close_to_tell": 1}, "mean_difference": 0.025, "mean_absolute_difference_as_percent_of_the_mean_size": 6.5, "mean_absolute_difference_in_changes_between_members_as_percent_of_their_mean_size": null}}}]}